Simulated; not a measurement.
{"capacitor": "A film of polar (Pca2₁) Hf₀.₅Zr₀.₅O₂ (001), 8 cation planes thick, at the polar bulk's lattice, between Ta-ended TaC(111) electrodes", "model": "It's a periodic stack at 0 K, which starts as one domain with abrupt, coherent interfaces, though the search may move their outermost anions. One slab of the electrode joins the film's top to the next image's bottom, which shorts the capacitor. The cell's area is 79.2 Å², each plane has 6 of the film's cations, and the electrodes are strained onto it. The alloy is one ordered arrangement, with the same composition in every layer, so its gap can differ from a random alloy's. Unless a change is named, the film starts stoichiometric, with each face ending in half of a plane of O, one for each outermost cation. Polarisation is counted from the cubic fluorite's, with every O kept between its two planes of cations.", "method": "Plane-wave PAW DFT in VASP 6.6.1 at 520 eV, with 2 irreducible k-points, Gaussian smearing of 0.15 eV and no spin. For each face the learned potential PET-MAD proposed structures, from a basin-hopping search of the registry and the outermost atoms' places, at one orientation of the electrode. Where it found several low ones, they were ranked by three DFT steps each, in a film of 6 cation planes whose middle was held as in the bulk. The whole stack's atoms and its third cell vector were then relaxed in r²SCAN+rVV10, with PET-MAD proposing the steps. Every other method is a single point on that structure. A barrier is the distance from the Fermi level to the film's band edge, extrapolated to its outermost cations along the straight line of the electrostatic potential at its middle's atoms, whose slope is the field. In a polar (001) fluorite that line is fitted with a tail from each face, which falls to 31% a plane, so its field is the one that the middle would have without the faces' distortions. r²SCAN+rVV10's edges are those of a crystal that repeats the film's middle, on a Γ-centred mesh and without spin–orbit coupling. Each other method's edges are those, moved by its difference from r²SCAN+rVV10 in the bulk. r²SCAN+rVV10, PBEsol, LDA and RPBE, whose gaps are too small, are each self-consistent in the whole stack, as is TASK, whose gap is wider. The values with HSE06's edges keep r²SCAN+rVV10's potential and Fermi level in the stack. The polarisation is the Berry phase of the crystal that repeats the middle, and the displacement field adds the electrons' response to the film's field, by PBEsol's optical permittivity. A layer's offset is null where it lacks a fifth or more of the bulk's anions. A contact is a pair within 1.2 times the sum of its covalent radii, and isn't a bond where anions lie between two metals.", "known_errors": "These ideal interfaces miss our marks against measured ones, which are rough, oxidised and full of defects. Our 52 barriers with HSE06's edges are a mean of 0.6 eV (28%) off, counting three that we couldn't calculate as wholly wrong, and their changes between electrodes 0.47 eV (94%), with 71% of signs right. In GaN the Fermi level always came out too near the valence band, by up to 1.2 eV. In our own tests, HSE06 in the whole stack differed from its edges alone by a mean of 0.15 eV, and by up to 0.7 (25%). An electrode twice as thick moved two stacks' barriers by up to 0.07 eV (3%), and Quantum ESPRESSO matched VASP's PBEsol barriers to a mean of 0.01 eV (under 1%). The barriers' changes on switching also miss our mark. Eight are a mean of 0.7 eV (130%) from measured ones, which is worse than guessing no change. SrRuO₃'s screening length on BaTiO₃ is 2.1 and 3.4 times two measured ones. An electrode twice as thick moved two stacks' changes by 0.05 eV (14 and 10%). Faces of nearly the same energy can have very different barriers, and the search can miss a lower one. Between HfO₂, Hf₀.₅Zr₀.₅O₂ and ZrO₂ on one electrode, beyond the usual shift between those films, 30% of the barriers differed by over 0.25 eV (14% of their mean), and the worst by 2.5 eV, which can reverse the change on switching. So such a difference may come from the face that was found, and not from the film or electrode.", "numerical_checks": "The relaxation took 8 DFT points, and left a largest force of 0.025 eV/Å. With the faces' tails fitted, r²SCAN+rVV10's voltage across the film, as the top's barrier less the bottom's, is 0.76 V, where a plain line gives 0.58. A single point with spin ended with moments of up to 0.17 µB, on Zr, and an energy 0.043 eV a cell lower. A finer k-mesh moves PBEsol's barriers by up to 0.002 eV (0.1% of its gap), and the voltage across the film from 0.710 to 0.711 V (by 0%). Spin moves r²SCAN+rVV10's barriers by up to 0.017 eV (0.4% of its gap), and the voltage across the film from 0.762 to 0.779 V (by 2%).", "the_film's_bulk": {"lattice": "stress-free", "atoms_in_its_cell": 12, "that_cell's_r²SCAN+rVV10_edges_A": [5.245, 5.035, 5.057], "angles_deg": [90.0, 90.0, 90.0], "gaps_eV": {"r²SCAN+rVV10": 4.59, "PBEsol": 4.03, "LDA": 3.97, "RPBE": 4.14, "TASK": 5.33, "HSE06": 5.75}, "the_polar_phase's_r²SCAN+rVV10_polarisation_across_the_film_uC_per_cm2": 54.7, "its_PBEsol_optical_permittivity": 5.22}, "the_electrodes": {"crystal": "rock-salt TaC", "face": "Ta-ended TaC(111)", "r²SCAN+rVV10_bulk_a_b_c_A": [4.454, 4.454, 4.454], "principal_strains_to_fit_the_film_percent": [-3.8, -4.1], "atomic_planes": 7, "atoms_in_its_first_plane": {"Ta": 10}}, "on_switching": {"about": "The downward state is the upward one inverted. Each polarity has its own lowest interfaces, so these include any change in their bonding or registry, which a real electrode may not follow. The effective screening length is ε₀ times the barrier's change over the displacement field's, and is negative where that bonding outweighs the imperfect screening.", "either_electrode": {"electron_barrier_with_the_polarisation_pointing_away_less_towards_it_eV": {"r²SCAN+rVV10": -0.76, "PBEsol": -0.71, "LDA": -0.71, "RPBE": -0.74, "TASK": -0.81, "the_methods_agree_in_sign": "yes", "PBEsol_on_a_finer_k-mesh": -0.71, "r²SCAN+rVV10_with_spin": -0.78}, "r²SCAN+rVV10_effective_screening_length_A": -0.054}}, "polarised_upwards": {"outcome": "It stays polar, with 111% of the bulk's polarisation across its middle.", "between_the_outermost_cation_planes_A": 17.61, "barriers_at_the_bottom_and_top_eV": {"HSE06's edges on r²SCAN+rVV10's line-up": {"for_electrons": [1.45, 2.21], "for_holes": [4.34, 3.58]}, "r²SCAN+rVV10": {"for_electrons": [1.03, 1.79], "for_holes": [3.6, 2.84]}, "PBEsol": {"for_electrons": [0.84, 1.54], "for_holes": [3.23, 2.52]}, "LDA": {"for_electrons": [0.79, 1.5], "for_holes": [3.22, 2.51]}, "RPBE": {"for_electrons": [0.88, 1.62], "for_holes": [3.3, 2.56]}, "TASK": {"for_electrons": [1.3, 2.11], "for_holes": [4.06, 3.25]}, "PBEsol_on_a_finer_k-mesh": {"for_electrons": [0.84, 1.55], "for_holes": [3.23, 2.52]}, "r²SCAN+rVV10_with_spin": {"for_electrons": [1.01, 1.79], "for_holes": [3.62, 2.84]}}, "upward_field_in_the_film_MV_per_cm": {"r²SCAN+rVV10": 4.3, "PBEsol": 4.0, "LDA": 4.1, "RPBE": 4.2, "TASK": 4.6}, "r²SCAN+rVV10_in_the_middle": {"upward_polarisation_of_its_structure_at_no_field_uC_per_cm2": 60.9, "upward_displacement_field_uC_per_cm2": 62.9, "strain_across_the_film_percent": -0.3}, "r²SCAN+rVV10_cation_planes_from_the_bottom": {"height_A": [0.0, 2.5, 5.03, 7.55, 10.07, 12.59, 15.1, 17.61], "cations'_offset_above_their_layer's_anions_A": [null, 0.3, 0.31, 0.32, 0.32, 0.33, 0.32, null], "that_offset_in_the_bulk_A": [0.29, 0.29, 0.29, 0.29, 0.29, 0.29, 0.29, 0.29], "states_at_the_Fermi_level_per_eV_and_cation": [0.19, 0.012, 0.0008, 7.7e-05, 5.8e-05, 0.00086, 0.0085, 0.19], "cations'_mean_Bader_charge_e": [2.34, 2.66, 2.67, 2.67, 2.67, 2.67, 2.66, 2.18]}, "r²SCAN+rVV10_interfaces": {"bottom": {"outermost_cations_to_the_electrode's_first_plane_A": 2.93, "that_plane's_buckling_A": 0.13, "outermost_non-metals'_heights_beyond_those_cations_A": {"O": [1.42, 1.53, 1.57, 1.58, 1.6, 1.61]}, "contacts_from_the_film_to_the_electrode": [{"pair": "O–Ta", "per_nm2": 22.7, "shortest_and_mean_A": [2.12, 2.23]}, {"pair": "Zr–Ta", "per_nm2": 11.4, "shortest_and_mean_A": [2.98, 3.47]}, {"pair": "Hf–Ta", "per_nm2": 12.6, "shortest_and_mean_A": [3.06, 3.58]}], "Bader_charge_of_the_electrode's_nearer_half_e_per_nm2": 5.17, "outermost_non-metals'_mean_Bader_charges_e": {"O": -1.35}, "search": "PET-MAD relaxed 192 structures, and DFT tried 4. In J/m² over the chosen one they had 0.09, 0.11, 0.00, 0.24 in r²SCAN+rVV10, roughly, and -0.08, -0.02, 0.00, 0.12 on PET-MAD."}, "top": {"outermost_cations_to_the_electrode's_first_plane_A": 2.63, "that_plane's_buckling_A": 0.16, "outermost_non-metals'_heights_beyond_those_cations_A": {"O": [0.41, 0.41, 0.55, 0.56, 0.89, 0.92]}, "contacts_from_the_film_to_the_electrode": [{"pair": "O–Ta", "per_nm2": 10.1, "shortest_and_mean_A": [2.09, 2.21]}, {"pair": "Hf–Ta", "per_nm2": 15.1, "shortest_and_mean_A": [2.93, 3.41]}, {"pair": "Zr–Ta", "per_nm2": 15.1, "shortest_and_mean_A": [2.93, 3.38]}], "Bader_charge_of_the_electrode's_nearer_half_e_per_nm2": 1.07, "outermost_non-metals'_mean_Bader_charges_e": {"O": -1.33}, "search": "PET-MAD relaxed 192 structures, and DFT tried 4. In J/m² over the chosen one they had 0.00, 0.17, 0.12, 0.02 in r²SCAN+rVV10, roughly, and 0.00, 0.05, 0.07, 0.07 on PET-MAD."}}, "r²SCAN+rVV10_structure": {"formula": "O96Hf24Zr24Ta40C30", "cell_A": [[5.245, 0.0, 0.0], [0.005, 15.105, 0.0], [2.399, 2.897, 30.979]], "only_these_atoms_are_printed": "those from 0.7 Å inside the outermost cations' planes to 3.7 Å outside", "atoms_x_y_z_A": "Ta 4.47 8.16 -2.98; Ta 1.81 6.69 -2.98; Ta 4.42 5.22 -2.96; Ta 1.86 9.65 -2.95; Ta 4.44 11.15 -2.94; Ta 1.78 12.62 -2.93; Ta 1.82 3.74 -2.92; Ta 4.42 14.18 -2.91; Ta 4.42 2.24 -2.87; Ta 1.81 0.67 -2.85; O 3.54 6.76 -1.61; O 0.90 5.25 -1.60; O 0.93 10.97 -1.58; O 3.70 9.56 -1.57; O 1.05 8.20 -1.53; O 3.61 3.88 -1.42; Zr 2.41 2.42 -0.09; Hf 5.05 15.05 -0.04; Zr 2.43 12.62 -0.02; Hf 5.08 10.04 0.01; Zr 2.40 7.51 0.06; Hf 4.98 4.90 0.09; O 3.40 10.98 0.70; Hf 0.19 7.60 17.53; Zr 2.78 9.92 17.59; Hf 5.22 2.52 17.61; Zr 2.59 15.08 17.62; Hf 0.17 12.73 17.64; Zr 2.80 4.81 17.69; O 1.83 1.85 18.02; O 4.44 0.70 18.02; O 1.59 11.38 18.16; O 4.14 6.26 18.17; O 4.25 11.21 18.50; O 1.55 6.35 18.54; Ta 4.25 0.53 20.16; Ta 1.64 2.01 20.16; Ta 1.56 8.03 20.20; Ta 4.20 9.59 20.21; Ta 1.60 11.08 20.23; Ta 4.20 6.54 20.25; Ta 4.18 12.55 20.28; Ta 1.59 14.10 20.29; Ta 4.20 3.54 20.30; Ta 1.54 5.08 20.32"}}, "run_times": ["r²SCAN+rVV10 relaxation of the film's bulk crystal in VASP (12 atoms): 974 s on 32 vCPUs (AMD EPYC).", "r²SCAN+rVV10, PBEsol, LDA, RPBE, TASK band edges of the film's bulk crystal in VASP (12 atoms): 110 s on 32 vCPUs (AMD EPYC).", "HSE06 band edges of the film's bulk crystal in VASP (12 atoms): 2,856 s on 32 vCPUs (AMD EPYC).", "r²SCAN+rVV10 Berry phases and PBEsol optical permittivity of the film's bulk crystal in VASP (12 atoms): 1,084 s on 32 vCPUs (AMD EPYC).", "r²SCAN+rVV10 relaxation of an electrode's bulk crystal in VASP (8 atoms): 668 s on 16 vCPUs (AMD EPYC).", "search for an interface's structure with the learned potential PET-MAD, 2 runs (142 atoms): 643 to 833 s each on 32 vCPUs (AMD EPYC, Intel Xeon).", "first relaxation of a capacitor with the learned potential PET-MAD, 8 runs (178 to 214 atoms): 16 to 41 s each on 8 vCPUs (AMD EPYC).", "r²SCAN+rVV10 relaxation of a capacitor in VASP, with steps from PET-MAD, 9 runs (178 to 214 atoms): 1,718 to 7,786 s each on 32 vCPUs (AMD EPYC, Intel Xeon).", "r²SCAN+rVV10 single point of a capacitor in VASP, with Bader charges by critic2 (214 atoms): 1,840 s on 32 vCPUs (AMD EPYC).", "PBEsol, LDA, RPBE single points of a capacitor in VASP (214 atoms): 2,057 s on 32 vCPUs (AMD EPYC).", "PBEsol single point of a capacitor in VASP (214 atoms): 1,639 s on 32 vCPUs (AMD EPYC).", "r²SCAN+rVV10 single point of a capacitor with spin in VASP (214 atoms): 5,502 s on 32 vCPUs (AMD EPYC).", "TASK single point of a capacitor in VASP (214 atoms): 1,449 s on 32 vCPUs (Intel Xeon).", "r²SCAN+rVV10 band edges and Berry phase of a crystal that repeats the film's middle in VASP (12 atoms): 99 s on 32 vCPUs (AMD EPYC)."]}